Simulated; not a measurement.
{"formula": "VMnCoIr", "space_group": "Pmmm", "property": "orbital make-up of the electronic states", "method": {"name": "r²SCAN, with Löwdin's projections of the states", "program": "our DFT code", "known_error": "In our tests on 61 crystals, our DFT code and VASP agreed within 0.05 eV on a centre and 1 point on a share nine times in ten, but another choice of orbitals often changes a share by 10 to 60% of itself, and typically moves a centre by 0.1 eV, or by 0.3 for an early metal's d and 0.7 for a metal's p."}, "notes": ["Our DFT code projects the states on free atoms' orbitals, made orthogonal by Löwdin's method, and our own script averages over energy, so counts and shares are approximate.", "A shell's centre is the mean energy of the middle 80% of its filled states, over all its element's atoms, and its marks are the means around their 10% and 90% points. Its count includes its share of the bonds, so a formally empty shell has one too.", "Energies are from the Fermi level, and states are counted down to −12 eV, or −17 for V 3d. A shell may have gaps between its marks, so its centre is a mean and needn't be a level. Weight in a distant band can pull a mark far out, and the centre too.", "Densities of states are of both spins, and are converged to about 5%, except beside narrow peaks and in dips. Those at the Fermi level are averaged over about 0.1 eV, so beside a steep edge they take in its tail.", "The rest of the states lies in shells that aren't named, such as most elements' outer s, or in no orbital, as between the atoms. Most metals' empty p shells aren't projected on, so their neighbours' counts and shares take in part of that weight.", "These states are calculated without spin–orbit coupling, which would split Ir 5d.", "The remaining notes are on the crystal's structure and ground state.", "r²SCAN puts the magnetic metals Cr, Fe and Co too low in energy beside many of their compounds, so one that has been made can seem unstable, most of all where that element is among its competing phases.", "r²SCAN can give a metal moments that are too large, or that the real one lacks, and can choose the wrong order."], "caution": "The crystal's structure or ground state is in some doubt; see the notes after the results.", "values": {"filled_shells": {"V 3d": {"electrons_per_atom": 3.9, "centre_eV": -2.51, "lower_mark_eV": -5.2, "upper_mark_eV": -0.4}, "Mn 3d": {"electrons_per_atom": 5.6, "centre_eV": -2.86, "lower_mark_eV": -5.1, "upper_mark_eV": -1.2}, "Co 3d": {"electrons_per_atom": 7.8, "centre_eV": -2.41, "lower_mark_eV": -4.3, "upper_mark_eV": -1.2}, "Ir 5d": {"electrons_per_atom": 8.0, "centre_eV": -4.02, "lower_mark_eV": -5.7, "upper_mark_eV": -1.6}}, "states_at_the_fermi_level_per_eV_per_atom": 0.48, "mean_states_per_eV_per_atom_in_ranges_from_the_fermi_level": {"−1.5 to 0 eV": 0.91, "−0.3 to 0 eV": 0.48, "0 to 0.3 eV": 0.52, "0 to 1.5 eV": 1.15}, "shares_at_the_fermi_level_percent": {"V 3d": 52, "Ir 5d": 17, "Mn 3d": 12, "Co 3d": 9, "the rest": 10}, "states_at_the_fermi_level_per_eV_per_atom_of_its_element": {"V 3d": 1.0, "Mn 3d": 0.23, "Co 3d": 0.17, "Ir 5d": 0.33}}, "structure": {"cell": {"a": 2.979, "b": 4.14, "c": 4.24}, "sites": [["V", "1a", 0, 0, 0], ["Mn", "1g", 0, 0.5, 0.5], ["Co", "1d", 0.5, 0, 0.5], ["Ir", "1f", 0.5, 0.5, 0]], "relaxed_in": "r²SCAN", "starting_structure": "a calculated one from the Alexandria database"}, "ground_state": {"method": "r²SCAN", "program": "our DFT code", "energy_above_hull_meV_per_atom": 62, "magnetic_order": "ferromagnetic"}, "notes_on_the_results": {"notes": ["Within 1.5 eV of the Fermi level the density of states, per eV and atom and averaged over about 0.1 eV, is highest (1.91) at +1.10 eV. Within 1.5 eV of the Fermi level it is lowest (0.48) at −0.05 eV.", "The remaining notes are on the crystal's structure and ground state.", "The crystal's relaxation moved far from the starting structure."]}, "run_times": {"this_property": ["Our DFT code, r²SCAN single point with density of states (4 atoms, 972 k-points, 5,632-point k-mesh for the density of states, spin-polarised): 32 s on 16 vCPUs (AMD EPYC)."]}}